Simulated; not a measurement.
{"formula": "LaP5", "space_group": "P2_1/m", "property": "band gap", "method": {"name": "HSE06, without phonons or spin–orbit coupling, but for the values that name the coupling", "program": "dft"}, "notes": ["HSE06's band edges were sought on its k-mesh, at points where the ground state's bands lie at or near their edges, and where its own levels pointed to a narrower gap. So a place that symmetry doesn't fix is usually taken from those bands, and is only rough.", "Coordinates of k are in the reciprocal axes of the conventional cell."], "structure": {"cell": {"a": 5.574, "b": 9.707, "c": 10.031, "beta": 104.21}, "sites": [["La", "2e", 0.1195, 0.25, 0.4739], ["La", "2e", 0.1462, 0.25, 0.9949], ["P", "2e", 0.5634, 0.25, 0.3442], ["P", "2e", 0.5879, 0.25, 0.8555], ["P", "4f", 0.0854, 0.5338, 0.8423], ["P", "4f", 0.1284, 0.5406, 0.3606], ["P", "4f", 0.4444, 0.5848, 0.8089], ["P", "4f", 0.4713, 0.5932, 0.3093]], "relaxed_in": "r²SCAN", "starting_structure": "a calculated one from the Materials Project"}, "values": {"band_gap_eV": 0.6, "gap_type": "indirect", "valence_top_at": "Γ", "conduction_bottom_at": "near k = (0.5, 0.13, 0)", "least_direct_gap_eV": 0.68, "least_direct_gap_at": "Γ", "band_gap_with_spin_orbit_eV": 0.6}, "ground_state": {"method": "r²SCAN", "program": "dft", "energy_above_hull_meV_per_atom": 0, "band_gap_eV": 0.3, "magnetic_order": "none"}, "notes_on_the_results": {"notes": ["Spin–orbit coupling doesn't change the gap in r²SCAN on this structure, and so is taken not to change HSE06's."], "on_the_method": {"known_error": "In our tests on 27 semiconductors to which it gave under 1 eV, HSE06 missed the measured gap by 0.2 eV on average."}}, "run_times": {"this_property": ["HSE06 single point with band energies (24 atoms, 36 k-points, bands at 1 k-point): 7.4 min on 32 vCPUs (Intel Xeon).", "r²SCAN+SOC single point with band energies (24 atoms, 36 k-points, with a search for the band edges): 12 min on 16 vCPUs (AMD EPYC).", "Together these used 7.3 vCPU-hours.", "Of these, the runs added for a study of the band edges with spin–orbit coupling used 3.3 vCPU-hours."]}}